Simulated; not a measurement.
{"formula": "Cu6ScO8Cl", "space_group": "Fm-3m", "property": "band gap", "method": {"name": "HSE06, without phonons or spin–orbit coupling", "program": "dft", "known_error": "In our tests HSE06 and r²SCAN disagreed on which magnets are half-metals, as on Co₂MnSi and Co₂FeSi, and we have no test of one spin's gap against measurement."}, "notes": ["HSE06 exaggerates a metal's splitting of the spins, and can make a half-metal of one that really has no such gap, or no moments.", "The calculation keeps the crystal's symmetry, so it could miss a gap that needs orbitals or charges to order, or atoms to pair.", "The remaining notes are on the crystal's structure and ground state.", "Without a U, r²SCAN can turn an insulating oxide or halide with moments into a metal.", "r²SCAN can give a metal moments that are too large, or that the real one lacks, and can choose the wrong order."], "caution": "The crystal's structure or ground state is in some doubt; see the notes after the results.", "values": {"band_gap_eV": 0.0, "gap_of_one_spin_eV": 2.55, "sizes_of_the_largest_moments_within_atomic_spheres_μB": {"Cu": 0.72}}, "structure": {"cell": {"a": 9.05}, "sites": [["Cu", "24d", 0, 0.25, 0.25], ["Sc", "4a", 0, 0, 0], ["Cl", "4b", 0.5, 0.5, 0.5], ["O", "32f", 0.141, 0.141, 0.141]], "relaxed_in": "r²SCAN", "starting_structure": "a calculated one, made by putting other elements into a structure from the Materials Project or the Crystallography Open Database and relaxing it with the learned potential PET-OMat"}, "ground_state": {"method": "r²SCAN", "program": "dft", "energy_above_hull_meV_per_atom": 0, "band_gap_eV": 0.0, "magnetic_order": "ferrimagnetic"}, "notes_on_the_results": {"notes": ["It is a half-metal in HSE06: the minority spin has a gap of 2.55 eV, with the Fermi level about 0.7 eV above the gap's lower edge.", "In r²SCAN it is a half-metal too.", "The remaining notes are on the crystal's structure and ground state.", "In its magnetic order, a distortion strains the crystal by up to 0.4% and shifts atoms by up to 0.03 Å, which is averaged out in the structure that is given."]}, "run_times": {"this_property": ["HSE06 single point with band energies, 2 runs (16 atoms, 75 k-points, bands at 11 k-points, spin-polarised): 80 to 82 s each on 16 vCPUs (AMD EPYC).", "PBEsol+U single point, 2 runs (16 atoms, 16 k-points, spin-polarised): 5 to 6 s each on 4 vCPUs (AMD EPYC).", "PBEsol+U search for the lowest filling of the orbitals (16 atoms, 16 k-points, spin-polarised, light settings): 12 s on 4 vCPUs (Intel Xeon).", "Together these used 45 vCPU-minutes."]}}